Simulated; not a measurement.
{"series": "XPS lines: B in place of the Si on the dangling bonds in a stack of SiO₂ on Si(001)", "what_changes": "the site. The atom with the hole differs too, as each member says", "about": "These values are gathered from the members' own records, and the series may have further members that aren't given here. A pair of members is compared in the methods that have both. The methods disagree on it if two put it in opposite orders, each by more than any stated margin, and it's otherwise too close to tell if one is within that margin. Signs are counted likewise. A percentage is null where the mean size is within the margin. Agreement between methods doesn't show that they're right.", "quantities": [{"quantity": "the change that the defect makes in an atom's O 1s binding energy, in eV, with the defect in charge 0", "methods_and_checks": ["XPS binding energies by ΔSCF in VASP 6.6.1, with plane waves to 420 eV and PAW potentials, in the screened hybrid HSE06, the meta-GGA r²SCAN and the GGA PBEsol, each self-consistent. A binding energy is the total energy with one core electron taken from one atom, less the ground state's, with the atoms held. The valence electrons relax about the hole. The hole is spherical and has no spin, and the other core electrons are frozen, so there are no multiplets, spin–orbit splittings, satellites or widths. The structures were relaxed beforehand in our DFT code's HSE06. The runs have the one k-point (¼, ¼, ¼). The electron leaves the cell, and the hole's periodic images are removed by this study's own solution of Komsa and Pasquarello's model, with the layers' calculated optical permittivities. That leaves a lone hole at its nearest interface, with the thick layer on each side going on for ever, and with any layer of under 8.5 Å between them as it is. No layer has free carriers. The defect has the lowest form that a search found near its site, from starts that were built by rule or proposed by learned potentials. It's named as it was built, and its bonds show what it became. Only a few of the added and near atoms have a hole. Most near ones were picked for a bond to an added atom or for the largest change of their potential in our DFT code, so they aren't typical. Each charge has the spin that a search for lower electronic states found in our DFT code, and keeps it with the hole. Of the charges that stayed at the defect, those given are up to three that HSE06 has lowest as the Fermi level crosses the gap of Si, with the one at its top, and the neutral one of a bare O vacancy. None under −4 was tried, and those over +4 only for some impurities and added protons. The defect's own images are removed by that model too, with static permittivities, and its cell is lined up with the clean stack at the far atoms. Each binding energy is calculated as a difference from the same line in a gas, and put on an absolute scale by the measured O 1s at 539.9 eV in H₂O (as given in Huang, J. Chem. Theory Comput., 20, 7990, 2024). A shift uses no measured value. The valence edge of Si is its bulk's, at the layer's middle in the clean stack, in each functional's own bands, and a crystal's includes spin–orbit coupling. Its distance from this cell's last filled level is our DFT code's, with r²SCAN's for PBEsol. A measurement from the Fermi level is higher by that level's height over the edge. Against measurements, this study's HSE06 values (r²SCAN's at metals) were off on average by 0.32 eV (28.4%) in 55 shifts of atoms at interfaces or defects (with the right sign in 50 of the 51 of 0.3 eV or more), 0.33 eV (12.1%) in 16 shifts between layers (with the right sign in 16 of the 16 of 0.3 eV or more) and 0.42 eV (42% of a typical shift of 1 eV) in 38 lines counted from another element's or from a metal's Fermi level. Our marks are 25% with nine right signs in ten for each of the first two groups, and 0.5 eV for the third. By those, the first misses. Without GeO₂'s values, whose miss led us to change Ge's PAW file, the first group was 0.29 eV (26.6%) off, and the first misses. 49 more measured values have no calculated one. A measured peak's assignment to a bonding is itself often inferred, and some were measured on another shell, as Ga's and Ge's 3d. Of the shifts in the first two groups, O's 12 were 0.50 eV (32.1%) off. As a test of the frozen core, HSE06's shifts between gas molecules were set against all-electron ΔSCF in PySCF: O 1s was, on average over 15 shifts, 0.02 eV (1%) off. Each value is one atom's, in one small model, and atoms of one bonding differ by a few tenths of an eV in a glass. The core is frozen but for the hole."], "members": [{"member": "a dangling bond on Si, backed by three O, with B in place of the Si (built at H139 and Si138), 3.3 Å into the amorphous SiO₂ from interface 1: O176, bonded to the added B, with bonds to one B and one Si", "HSE06": 0.34, "r²SCAN": 0.32, "PBEsol": 0.33}, {"member": "a dangling bond on Si, backed by three O, with B in place of the Si (built at H139 and Si138), 3.3 Å into the amorphous SiO₂ from interface 1: O177, bonded to the added B, with bonds to one B and one Si", "HSE06": 0.27, "r²SCAN": 0.25, "PBEsol": 0.25}, {"member": "a dangling bond on Si, backed by three Si (a model of the Pb1 centre), with B in place of the Si (built at H136 and Si7), 1.1 Å into the Si from interface 2: O134, 3.1 Å from the defect's centre, with bonds to two Si", "HSE06": -0.16, "r²SCAN": -0.18, "PBEsol": -0.19}], "agreement": {"margin": 0.1, "all methods": {"on_each_member's_sign": {"agree": 3, "disagree": 0}, "on_each_pair's_order": {"agree": 2, "disagree": 0, "too_close_to_tell": 1}}, "r²SCAN against HSE06": {"on_each_member's_sign": {"agree": 3, "disagree": 0}, "on_each_pair's_order": {"agree": 2, "disagree": 0, "too_close_to_tell": 1}, "mean_difference": -0.02, "mean_absolute_difference_as_percent_of_the_mean_size": 7.8, "mean_absolute_difference_in_changes_between_members_as_percent_of_their_mean_size": 0.0}, "PBEsol against HSE06": {"on_each_member's_sign": {"agree": 3, "disagree": 0}, "on_each_pair's_order": {"agree": 2, "disagree": 0, "too_close_to_tell": 1}, "mean_difference": -0.02, "mean_absolute_difference_as_percent_of_the_mean_size": 7.8, "mean_absolute_difference_in_changes_between_members_as_percent_of_their_mean_size": 4.0}}}]}